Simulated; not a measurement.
{"formula": "TaV2Al4", "space_group": "I4/mmm", "property": "optical response and colour of a metal", "method": {"name": "r²SCAN", "program": "dft", "known_error": "In our tests on 21 metals, its reflectance near 633 nm missed the measured one by 4 percentage points in the median, but by 19 to 28 in copper, TiN and AuAl₂, and in an earlier test by 38 in VN."}, "notes": ["The spectrum is that of independent particles, without local fields or spin–orbit coupling. The free electrons' damping isn't calculated, but taken as 0.1 eV. The transitions between bands are smeared by 0.1 eV, and their lifetimes, which would smooth peaks and dips, are left out.", "A reflectance is a flat surface's at normal incidence, and the colour is that of its mirror reflection in daylight. They and ε are means over polarisations. The film is free-standing and has that mean ε, and the sunlight is AM1.5G. The sphere is far smaller than the wavelength, and a value for a range is a mean over photon energy.", "These are the figures of the magnetic order that is given, and can change much with that order. The plasma energy and colour can be far off if the moments are false.", "The lowest plasmon is taken as the first energy at which ε₁ rises through zero with an ε₂ under 2, or under 5 if that zero is sharp. The strongest peak of energy loss can lie far higher. Over 8 eV ε₁ often grazes zero, so the plasmon can be many eV wide, and another zero could have counted. Its energy hasn't been tested against measurement.", "The remaining notes are on the crystal's structure and ground state.", "r²SCAN can give a metal moments that are too large, or that the real one lacks, and can choose the wrong order."], "structure": {"cell": {"a": 6.461, "c": 5.094}, "sites": [["Ta", "2a", 0, 0, 0], ["V", "4d", 0, 0.5, 0.25], ["Al", "8h", 0.3019, 0.3019, 0]], "relaxed_in": "r²SCAN", "starting_structure": "a calculated one from the Alexandria database"}, "values": {"unscreened_plasma_energy_of_free_electrons_eV": 2.27, "least_unscreened_plasma_energy_over_polarisations_eV": 1.95, "polarisation_of_plasmon_and_onset": "across c", "lowest_plasmon_eV": 17.69, "interband_onset_eV": null, "reflectance_percent": {"450 nm": 47, "550 nm": 53, "633 nm": 50, "650 nm": 50}, "permittivity_at_633_nm": {"ε1": 11, "ε2": 22}, "interband_ε2": {"0.5 eV": 16, "0.75 eV": 25, "1 eV": 26, "1.25 eV": 27, "1.5 eV": 22, "2 eV": 22, "3 eV": 16, "5 eV": 15}, "colour_CIELAB": {"L*": 77, "a*": -3, "b*": 4, "C*": 5}, "sunlight_absorbed_by_an_opaque_piece_percent": 49, "daylight_through_a_10_nm_film_percent": 19, "width_of_hyperbolic_range_eV": 0.0, "absorption_of_a_small_sphere_in_water_um2_per_um3": {"400 to 700 nm": 11, "700 to 1350 nm": 4.0}, "mean_interband_ε2_from_800_to_2500_nm": 24}, "ground_state": {"method": "r²SCAN", "program": "dft", "energy_above_hull_meV_per_atom": 42, "magnetic_order": "antiferromagnetic"}, "notes_on_the_results": {"notes": ["The free electrons' plasma energy is 2.27 eV (2.4 across c and 2.0 along c). The plasmon is given for light polarised across c, where the crystal conducts best. That polarisation's ε₁ first rises through zero at 0.40 eV, but with an ε₂ of 30 that is too damped to count as a plasmon. The lowest zero that is sharp, or has little loss, is the plasmon at 17.69 eV.", "Up to 8 eV, the mean ε₂ of the transitions between bands has local peaks of 28 at 1.1 eV and 16 at 4.8 eV. For light polarised across c, the ε₂ of the transitions between bands is already over 1 at 0.3 eV, the lowest energy that is looked at, so no onset is given. A clear window, in which it stays under 1 just above the plasmon, is looked for only where the plasmon lies under 5 eV.", "At 633 nm, by axis, ε is 10 + 17i across c and 12 + 32i along c. Depending on the polarisation, it reflects 46% across c and 57% along c, a contrast of 11 points.", "Between 0.5 and 5 eV, a small sphere of it in water absorbs with its most prominent peak at 3.36 eV, where its cross-section for each volume is 24 μm² per μm³ and ε is 1.4 + 10i for the polarisation that absorbs most. By 5 eV that cross-section has risen further, to 34. The sphere's plasmon needs ε₁ near −3.5 and a small ε₂.", "From 2.26 eV to 2.97 eV, ε₁ is negative for one polarisation and positive for another, and that is the widest of several such stretches. But to count as hyperbolic it has to be larger in size than ε₂ in both, and no such range is 0.05 eV wide. Within that stretch it comes nearest at 2.40 eV, where ε is 6.9 + 19i across c and −2.7 + 24i along c."]}, "run_times": {"this_property": ["r²SCAN single point with independent-particle optics (14 atoms, 432 k-points, 147 bands, k·p interpolation between the k-points, spin-polarised): 65 s on 16 vCPUs (AMD EPYC)."]}}